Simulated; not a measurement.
{"formula": "C15H14BrN2O3V", "space_group": "Pc", "property": "relaxed structure and formation energy", "method": {"name": "r²SCAN+rVV10", "program": "dft", "known_error": "On molecular and organic crystals with hydrogen in our tests, none with a Hubbard U, it put 14 formation energies 0.1 eV per atom below their measured enthalpies, and made volumes 5% too small, on average. Its competing phases and elements may have used any of our builds. Put on one zero, their energies agreed within 0.13 meV per atom in nine of ten, but about one magnetic run in fifty ended in another state."}, "notes": ["The hull is built from a list of measured and predicted phases of these elements, in the same method. Most of those were relaxed by a learned potential and then loosely by DFT, which in a few left the potential's cell as it was.", "In our tests the cohesive energies of 22 transition metals missed by 0.4 eV per atom on average, and a compound carries its elements' errors in proportion.", "The formation energy leaves out zero-point energy, which matters with so much hydrogen, and in our tests those of compounds rich in N–H bonds lay 0.06 to 0.19 eV per atom below their measured enthalpies.", "The cohesive energy is relative to free atoms, and not to free molecules.", "An organic compound can lie far above the hull and still keep, since its bonds change only over high barriers.", "The groups are judged by their atoms' distances, and leave out bonds to metals.", "A label such as N1 counts that element's sites, in the structure's order.", "Our list of phases has no other structure of this formula, so none was compared.", "In a crystal of molecules, the gap in r²SCAN+rVV10 was typically 35 to 45% narrower than by G₀W₀ in our tests."], "structure": {"cell": {"a": 12.604, "b": 6.136, "c": 9.48, "beta": 91.77}, "sites": [["N", "2a", -0.0013, 0.1638, 0.0061], ["N", "2a", 0.1913, 0.3212, 0.9659], ["H", "2a", 0.014, 0.0561, 0.0885], ["H", "2a", 0.1571, 0.4196, 0.6048], ["H", "2a", 0.1604, 0.3139, 0.1798], ["H", "2a", 0.2859, 0.4074, 0.4593], ["H", "2a", 0.387, 0.0809, 0.0984], ["H", "2a", 0.4131, 0.3303, 0.2903], ["H", "2a", 0.5216, 0.1726, 0.5096], ["H", "2a", 0.6158, 0.0229, 0.2912], ["H", "2a", 0.6961, 0.3377, 0.7457], ["H", "2a", 0.7143, 0.2917, 0.4424], ["H", "2a", 0.8726, 0.4287, 0.8438], ["H", "2a", 0.8917, 0.1966, 0.5451], ["H", "2a", 0.9741, 0.4229, 0.1498], ["H", "2a", 0.997, 0.5038, 0.9729], ["V", "2a", 0.1167, 0.0558, 0.8597], ["C", "2a", 0.0191, 0.3885, 0.0557], ["C", "2a", 0.1369, 0.4098, 0.0867], ["C", "2a", 0.2678, 0.4326, 0.9142], ["C", "2a", 0.3243, 0.1466, 0.7464], ["C", "2a", 0.3325, 0.3616, 0.8009], ["C", "2a", 0.3938, 0.0826, 0.6408], ["C", "2a", 0.4083, 0.5058, 0.7478], ["C", "2a", 0.4682, 0.2255, 0.5903], ["C", "2a", 0.4743, 0.4378, 0.6433], ["C", "2a", 0.6932, 0.0169, 0.8371], ["C", "2a", 0.7384, 0.2192, 0.8109], ["C", "2a", 0.7486, 0.1333, 0.421], ["C", "2a", 0.8382, 0.2716, 0.8671], ["C", "2a", 0.8482, 0.0819, 0.4784], ["C", "2a", 0.8933, 0.1203, 0.9508], ["O", "2a", 0.0519, 0.1371, 0.7184], ["O", "2a", 0.0894, 0.1946, 0.3969], ["O", "2a", 0.2559, 0.0054, 0.7933], ["Br", "2a", 0.5742, 0.368, 0.065]], "relaxed_in": "r²SCAN+rVV10", "before_relaxation": {"source": "a measured one from the Crystallography Open Database", "space_group": "Pc", "cell": {"a": 12.717, "b": 6.196, "c": 9.641, "beta": 91.74}, "sites": [["N", "2a", 0, 0.1624, 0], ["N", "2a", 0.1908, 0.319, 0.9615], ["H", "2a", 0.0102, 0.0698, 0.0818], ["H", "2a", 0.1554, 0.4413, 0.5941], ["H", "2a", 0.1564, 0.3293, 0.1645], ["H", "2a", 0.2835, 0.438, 0.4546], ["H", "2a", 0.3856, 0.0543, 0.1029], ["H", "2a", 0.4162, 0.3645, 0.2873], ["H", "2a", 0.5113, 0.1819, 0.527], ["H", "2a", 0.6302, 0.0147, 0.3035], ["H", "2a", 0.7027, 0.3173, 0.762], ["H", "2a", 0.7191, 0.2549, 0.4518], ["H", "2a", 0.87, 0.401, 0.848], ["H", "2a", 0.8853, 0.1745, 0.5322], ["H", "2a", 0.9826, 0.4146, 0.1343], ["H", "2a", 0.9988, 0.4911, 0.9807], ["V", "2a", 0.1166, 0.0573, 0.8565], ["C", "2a", 0.0212, 0.3872, 0.0508], ["C", "2a", 0.1366, 0.4082, 0.0808], ["C", "2a", 0.268, 0.429, 0.9141], ["C", "2a", 0.3235, 0.1433, 0.7451], ["C", "2a", 0.3319, 0.3561, 0.8009], ["C", "2a", 0.3908, 0.0831, 0.6414], ["C", "2a", 0.4089, 0.4975, 0.7504], ["C", "2a", 0.4653, 0.2258, 0.5948], ["C", "2a", 0.4726, 0.4315, 0.6472], ["C", "2a", 0.6958, 0.021, 0.8423], ["C", "2a", 0.74, 0.217, 0.8157], ["C", "2a", 0.75, 0.124, 0.4283], ["C", "2a", 0.84, 0.268, 0.8678], ["C", "2a", 0.8484, 0.0744, 0.4778], ["C", "2a", 0.8944, 0.1194, 0.9493], ["O", "2a", 0.0534, 0.1385, 0.7171], ["O", "2a", 0.0881, 0.1933, 0.3894], ["O", "2a", 0.2541, 0.0029, 0.7921], ["Br", "2a", 0.5729, 0.3753, 0.0742]]}}, "values": {"formation_energy_eV_per_atom": -0.272, "energy_above_hull_meV_per_atom": 231, "cohesive_energy_eV_per_atom": 5.07, "band_gap_eV": 2.6, "gap_is_direct": true, "least_direct_gap_eV": 2.6, "density_g_per_cm3": 1.82, "volume_Å3_per_atom": 10.18, "magnetic_order": "none", "covalent_groups_of_non_metals_per_formula_unit": {"C15H14BrN2O": 1}, "dimensions_of_bonding": 0, "is_polar": true, "nearest_neighbours_Å": {"N–H": 1.04, "H–C": 1.08, "N–C": 1.29, "C–O": 1.31, "C–C": 1.38, "V–O": 1.62, "C–Br": 1.9}, "neighbours": {"N1": "1 H at 1.04 Å, 2 C at 1.44 and 1.48 Å (C–N–C 116°) and 1 V at 2.17 Å", "N2": "2 C at 1.29 and 1.46 Å (118° apart) and 1 V at 2.12 Å", "H1": "1 N at 1.04 Å, facing 1 O at 1.76 Å (N–H···O 174°)", "H2, H3, H4, H5, H6, H7, H8, H9, H10, H11, H12, H13 and H14": "1 C at 1.08 to 1.09 Å", "V": "3 O (1 at 1.62, 1 at 1.63 and 1 at 1.91 Å, the nearest two 111° apart) and 2 N at 2.12 and 2.17 Å", "C1 and C2": "2 H at 1.09 Å (110° apart), 1 N at 1.46 to 1.48 Å and 1 C at 1.51 Å (N–C–C 107 to 108°)", "C3": "1 H at 1.09 Å, 1 N at 1.29 Å and 1 C at 1.44 Å (N–C–C 125°)", "C4": "1 O at 1.31 Å and 2 C at 1.41 and 1.42 Å", "C5": "3 C (1 at 1.41, 1 at 1.42 and 1 at 1.44 Å)", "C6, C7, C8, C10, C11, C12, C13 and C14": "1 H at 1.08 to 1.09 Å and 2 C at 1.38 to 1.41 Å (C–C–C 120 to 121°)", "C9": "2 C at 1.38 and 1.40 Å (121° apart) and 1 Br at 1.90 Å", "C15": "2 C at 1.39 Å and 1 N at 1.44 Å", "O1 and O2": "1 V at 1.62 to 1.63 Å", "O3": "1 C at 1.31 Å and 1 V at 1.91 Å (C–O–V 129°)", "Br": "1 C at 1.90 Å"}, "lowest_mixture_of_other_formulas": [{"formula": "C", "share_of_atoms": 0.384}, {"formula": "NH3·H2O", "space_group": "Pbca", "share_of_atoms": 0.194, "formation_energy_eV_per_atom": -0.675}, {"formula": "NH4Br", "space_group": "P-43m", "share_of_atoms": 0.167, "formation_energy_eV_per_atom": -0.6, "structure_is_from": "the Materials Project"}, {"formula": "CH4", "space_group": "I-43m", "share_of_atoms": 0.162, "formation_energy_eV_per_atom": -0.258, "structure_is_from": "the Materials Project"}, {"formula": "V3O5(OH)", "space_group": "P2_1/c", "share_of_atoms": 0.093, "formation_energy_eV_per_atom": -2.485, "structure_is_by_analogy": true}], "energy_above_that_mixture_meV_per_atom": 231}, "measured": ["Measured at 150 K: a = 12.717 Å, b = 6.196 Å, c = 9.641 Å and β = 91.74° (Thakur et al., RSC Advances, 2019; COD 7232312). The relaxed volume is 3.5% smaller. In the measured cell, the relaxed fractional coordinates put every atom but H within 0.11 Å of its measured place, and every H within 0.26 Å. A measured place of H is often rough, above all where it was found with X-rays, which hardly see H and put it too near the atom that it is bonded to."], "notes_on_the_results": {"notes": ["DFT reaches this structure both by itself and after a learned potential has taken the relaxation's first steps. No distortion of lower symmetry was looked for, except any that an order of spins or orbitals brings, so the crystal may be unstable against one.", "The strongest bonds, judged by their lengths, form separate VC₁₅O₃N₂H₁₄Br groups, and the shortest contact between those is H–O at 1.76 Å. Between atoms other than H it is N–O at 2.80 Å.", "The formation energy is relative to N₂ molecules, H₂ molecules, bcc V, graphite, O₂ molecules and solid Br₂.", "No moments survive from a start with parallel spins.", "The band gap is direct, at a point near k = (0.5, 0.27, 0). The conduction bands are as low at the zone-boundary point k = (0, 0.5, 0), to within 0.01 eV. Here k is in the reciprocal axes of the conventional cell."]}, "run_times": {"relaxation_and_ground_state": ["The learned potential PET-OMat, first guess at the structure, which DFT may not use (72 atoms): 53 s on 4 vCPUs (AMD EPYC).", "r²SCAN+rVV10 single point, 2 runs (72 atoms, 12 k-points, spin-polarised): 18 to 37 s each on 16 vCPUs (Intel Xeon).", "r²SCAN+rVV10 relaxation, 4 runs (72 atoms): from 20 s (48 k-points, 2 steps) to 50 s (12 k-points, 15 steps) on 16 vCPUs, summing to 2.1 min.", "r²SCAN+rVV10 single point with band energies, 2 runs (72 atoms, 12 k-points): 17 s (bands at 22 k-points) and 24 s (bands at 44 k-points) on 16 vCPUs (AMD EPYC).", "Together these used 63 vCPU-minutes."]}}